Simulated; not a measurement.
{"series": "Interstitials at interface 1, in a stack of amorphous ZrO₂ between TiN(001) electrodes, by the element", "what_changes": "the element", "about": "These values are gathered from the members' own records, and the series may have further members that aren't given here. A pair of members is compared in the methods that have both. The methods disagree on it if two put it in opposite orders, each by more than any stated margin, and it's otherwise too close to tell if one is within that margin. Signs are counted likewise. A percentage is null where the mean size is within the margin. Agreement between methods doesn't show that they're right.", "quantities": [{"quantity": "the formation energy at the electrode's Fermi level, with atoms from their elements, in eV", "methods_and_checks": ["Plane-wave PAW DFT, with waves that fade out about a cutoff of 510 eV and end at 561, a shifted 2×2×1 k-mesh and 0.2 eV of Gaussian smearing, extrapolated to none. The meta-GGA r²SCAN relaxed all the atoms, and so did the screened hybrid HSE06 for a defect that was put over 3.5 Å into the oxide. The other values, with the meta-GGA LAK's and the GGA PBEsol's, are single points on r²SCAN's structures. Each functional's last run had a search for lower electronic states, and a free spin unless a note says otherwise. A hybrid gives the oxide the widest gap of these, and is the least suited to the metal. Against 10 measured barriers for electrons, in stacks with stoichiometric interfaces, HSE06 was 1.34 eV off on average (42% of their size), mostly too low. That failed our check, as it did no better between like cases than predicting no change. Against 8 measured barriers for electrons, in stacks with oxidised interfaces, HSE06 was 0.80 eV off on average (25% of their size), mostly too low. That failed our check, as it did no better between like cases than predicting no change. A defect's shift of the barrier had the measured sign in 9 of 9 cases in HSE06, as a median over sites, though 7 of those medians were under 0.1 eV. No formation energy or size of a shift was checked. The cell is neutral, so any charge on the defect comes from the electrodes, whose Fermi level sets it. Every value is for this cell's 8.6 × 10¹³ defects per cm², with no correction to a lone defect. Inside the oxide that density favours smaller charges, lowers a positive defect's levels and raises a negative one's. No value has vibrations or temperature. "], "members": [{"member": "H, 1.8 Å from the electrode's outer plane at interface 1", "note": "In HSE06, LAK, r²SCAN and PBEsol the oxide's inner atoms hold a little charge at the Fermi level, in the tails of the electrode's states or in states of their own. In HSE06 the spins of far atoms differ from the clean stack's, which adds noise to that energy.", "HSE06": -0.91, "LAK": -0.8, "r²SCAN": -0.91, "PBEsol": -0.99}, {"member": "O, 1.9 Å from the electrode's outer plane at interface 1", "note": "In r²SCAN Zr203 has left its site, 2.4 Å from the electrode's outer plane at interface 1, for a place 2.3 Å away and 2.3 Å from the electrode's outer plane at interface 1. So the values are of the defect together with that rearrangement. In HSE06, LAK, r²SCAN and PBEsol the oxide's inner atoms hold a little charge at the Fermi level, in the tails of the electrode's states or in states of their own. In HSE06 and PBEsol the spins of far atoms differ from the clean stack's, which adds noise to that energy.", "HSE06": -6.1, "LAK": -6.06, "r²SCAN": -6.18, "PBEsol": -5.88}], "agreement": {"margin": 0.05, "all methods": {"on_each_member's_sign": {"agree": 2, "disagree": 0}, "on_each_pair's_order": {"agree": 1, "disagree": 0}}, "LAK against HSE06": {"on_each_member's_sign": {"agree": 2, "disagree": 0}, "on_each_pair's_order": {"agree": 1, "disagree": 0}, "mean_difference": 0.075, "mean_absolute_difference_as_percent_of_the_mean_size": 2.1, "mean_absolute_difference_in_changes_between_members_as_percent_of_their_mean_size": 1.3}, "r²SCAN against HSE06": {"on_each_member's_sign": {"agree": 2, "disagree": 0}, "on_each_pair's_order": {"agree": 1, "disagree": 0}, "mean_difference": -0.04, "mean_absolute_difference_as_percent_of_the_mean_size": 1.1, "mean_absolute_difference_in_changes_between_members_as_percent_of_their_mean_size": 1.5}, "PBEsol against HSE06": {"on_each_member's_sign": {"agree": 2, "disagree": 0}, "on_each_pair's_order": {"agree": 1, "disagree": 0}, "mean_difference": 0.07, "mean_absolute_difference_as_percent_of_the_mean_size": 4.3, "mean_absolute_difference_in_changes_between_members_as_percent_of_their_mean_size": 5.8}}}, {"quantity": "the shift of the electron barrier at the nearer interface, in eV", "methods_and_checks": ["Plane-wave PAW DFT, with waves that fade out about a cutoff of 510 eV and end at 561, a shifted 2×2×1 k-mesh and 0.2 eV of Gaussian smearing, extrapolated to none. The meta-GGA r²SCAN relaxed all the atoms, and so did the screened hybrid HSE06 for a defect that was put over 3.5 Å into the oxide. The other values, with the meta-GGA LAK's and the GGA PBEsol's, are single points on r²SCAN's structures. Each functional's last run had a search for lower electronic states, and a free spin unless a note says otherwise. A hybrid gives the oxide the widest gap of these, and is the least suited to the metal. Against 10 measured barriers for electrons, in stacks with stoichiometric interfaces, HSE06 was 1.34 eV off on average (42% of their size), mostly too low. That failed our check, as it did no better between like cases than predicting no change. Against 8 measured barriers for electrons, in stacks with oxidised interfaces, HSE06 was 0.80 eV off on average (25% of their size), mostly too low. That failed our check, as it did no better between like cases than predicting no change. A defect's shift of the barrier had the measured sign in 9 of 9 cases in HSE06, as a median over sites, though 7 of those medians were under 0.1 eV. No formation energy or size of a shift was checked. The cell is neutral, so any charge on the defect comes from the electrodes, whose Fermi level sets it. Every value is for this cell's 8.6 × 10¹³ defects per cm², with no correction to a lone defect. Inside the oxide that density favours smaller charges, lowers a positive defect's levels and raises a negative one's. No value has vibrations or temperature. "], "members": [{"member": "H, 1.8 Å from the electrode's outer plane at interface 1", "note": "In HSE06, LAK, r²SCAN and PBEsol the oxide's inner atoms hold a little charge at the Fermi level, in the tails of the electrode's states or in states of their own. In HSE06 the spins of far atoms differ from the clean stack's, which adds noise to that energy.", "HSE06": -0.14, "LAK": -0.09, "r²SCAN": -0.09, "PBEsol": -0.06}, {"member": "O, 1.9 Å from the electrode's outer plane at interface 1", "note": "In r²SCAN Zr203 has left its site, 2.4 Å from the electrode's outer plane at interface 1, for a place 2.3 Å away and 2.3 Å from the electrode's outer plane at interface 1. So the values are of the defect together with that rearrangement. In HSE06, LAK, r²SCAN and PBEsol the oxide's inner atoms hold a little charge at the Fermi level, in the tails of the electrode's states or in states of their own. In HSE06 and PBEsol the spins of far atoms differ from the clean stack's, which adds noise to that energy.", "HSE06": 0.08, "LAK": 0.08, "r²SCAN": 0.1, "PBEsol": 0.1}], "agreement": {"margin": 0.02, "all methods": {"on_each_member's_sign": {"agree": 2, "disagree": 0}, "on_each_pair's_order": {"agree": 1, "disagree": 0}}, "LAK against HSE06": {"on_each_member's_sign": {"agree": 2, "disagree": 0}, "on_each_pair's_order": {"agree": 1, "disagree": 0}, "mean_difference": 0.025, "mean_absolute_difference_as_percent_of_the_mean_size": 22.7, "mean_absolute_difference_in_changes_between_members_as_percent_of_their_mean_size": 22.7}, "r²SCAN against HSE06": {"on_each_member's_sign": {"agree": 2, "disagree": 0}, "on_each_pair's_order": {"agree": 1, "disagree": 0}, "mean_difference": 0.035, "mean_absolute_difference_as_percent_of_the_mean_size": 31.8, "mean_absolute_difference_in_changes_between_members_as_percent_of_their_mean_size": 13.6}, "PBEsol against HSE06": {"on_each_member's_sign": {"agree": 2, "disagree": 0}, "on_each_pair's_order": {"agree": 1, "disagree": 0}, "mean_difference": 0.05, "mean_absolute_difference_as_percent_of_the_mean_size": 45.5, "mean_absolute_difference_in_changes_between_members_as_percent_of_their_mean_size": 27.3}}}]}